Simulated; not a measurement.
{"material": "amorphous SiO₂/largely crystalline HfO₂ with an oxide layer of 50% La and 50% Pa", "family": "dipole layers between amorphous silica and largely crystalline hafnia", "design": {"dopant": "La", "codopant": "Pa", "share": 50}, "added_cations_1e14_per_cm2": {"La": 3.63, "Pa": 3.63}, "method": "Learned potentials made this structure. NEP89 quenched the two films, and PET-MAD relaxed them, and then, with every mass set to 25 u, melted the middle of the stack at 5000 K, held it at 3200 K for 4.5 ps, cooled it to 1400 K in 9 ps and then to 100 K, and relaxed it. r²SCAN in our DFT code at 500 eV (PAW, Γ point, dipole correction) then relaxed it for up to 12 steps, towards 0.12 eV/Å. Atoms tagged 0 stayed where the potentials put them, and those tagged 2 moved as one body. The undoped stacks' and crystalline oxides' values were calculated beforehand in our DFT code, with the same PAW files. A threshold shift is the vacuum step of a blank, which is the same stack with a layer of HfO₂, less this stack's.", "check_against_measurements": {"summary": "This method missed its check against measured shifts twice. At first, against the stack with no layer, only three of La, Al, Y, Mg and Sc had the right sign, where four were asked. The blank was brought in after that, and Ti, Ta, Sr and three lanthanides were tried, the last with Y standing in for them in the melt. Differences between layers were then 0.32 V off (root mean square), where 0.25 was allowed and predicting no change gives 0.44. Against the blank, ten of the 11 shifts were too negative, and two of the three measured as positive weren't reproduced. The most negative shift was about twice the largest reported for it, and for the four new elements with negative measured shifts, differences were no better than predicting none. So the check supports a large change's direction, and not its size. Most measured doses are unknown, and two values are inferred from abstracts. The other elements, and the gap, thickness and energy, are unchecked.", "properties": {"threshold shift": {"bar": "missed, with differences between layers 0.32 V off, where 0.25 was allowed and predicting no change gives 0.44, and two of three measured positive shifts not reproduced", "least_change_taken_as_resolved": "0.75 V"}}}, "limits": "There is no silicon channel, gate metal or fixed charge, and the layer was put at the interface by hand. The potentials have no explicit long-range electrostatics. PET-MAD's energies favour large dipoles more than r²SCAN's do, so it probably exaggerates differences between layers. The slab's free faces can set its gap. The melt's height is fixed by an assumed volume for each oxide, which the added thickness mostly repeats.", "zero_of_the_shifts": "The blank only adds HfO₂ to HfO₂, which should shift nothing, yet its vacuum step lies 0.26 ± 0.05 V from that of the stack with no layer, for an unknown cause. So the zero of these shifts is unsure by about that much, and those from the blank were mostly more negative than the measured ones.", "cells": 128, "threshold_shift_V": {"mean": -0.387, "standard_error": 0.07}, "added_thickness_angstrom": {"mean": 3.163, "standard_error": 0.023}, "slab_gap_r2SCAN_plus_HSE06_opening_eV": {"mean": 4.254, "standard_error": 0.036}, "energy_per_cation_from_crystalline_oxide_eV": {"mean": -0.209, "standard_error": 0.031}, "single_cells_shifts_V": [-1.37, -1.87, -2.01, -0.45, -0.63, 0.04, -0.03, -1.07, 0.22, 0.42, -0.61, 0.18, -2.4, -0.87, -0.68, -0.08, -2.29, -0.62, 0.44, -1.67, -1.35, 0.31, 0.28, -0.09, -0.49, 0.36, -1.38, -0.79, 0.66, -0.39, 0.78, -1.32, -0.92, 0.01, 0.7, -0.2, -0.52, -0.95, 0.6, -1.31, -0.47, 0.8, -0.68, 0.11, -0.08, -0.64, 0.72, 0.63, 0.82, 0.02, -0.72, 0.1, 0.25, -0.71, 0.48, 0.16, -0.6, 0.82, 0.14, -0.53, 0.45, 0.28, -0.08, -0.82, -0.91, 1.01, -1.82, -1.58, -0.95, 0.09, -0.78, 0.4, 0.45, -0.46, -1.17, -1.34, -1.39, -0.04, -0.83, -0.21, -1.3, -0.22, 0.2, -0.91, -0.24, -1.42, -0.46, 0.66, -0.67, -0.69, -0.19, -0.63, 0.03, 0.26, -0.4, 0.59, -1.35, 1.06, -0.5, -1.28, -1.69, -1.45, 0.48, -0.47, -0.03, -0.68, -0.37, 1.27, -1.14, -0.84, 0.4, -1.46, -0.9, 0.42, -0.22, -1.57, -0.27, 1.6, -0.62, -0.36, -1.24, -0.43, 0.56, -0.05, -1.49, -0.59, -0.01, -0.53], "report": "Means over 128 cells, each ± its standard error. Of its oxygens, 45% also bind Si and 49% Hf. Its depths have a standard deviation of 2.0 Å.\nPa: effective coordination number 5.3, with Pa–O bonds of 2.17 Å. Of its oxygens, 27% also bind Si and 60% Hf. Its depths have a standard deviation of 2.0 Å.\nAgainst the stack with no layer, Si–O–Si bridges change by −2.4 ± 0.2 a cell, and oxygens on just one Si by +4.9 ± 0.4. Against the blank, whose HfO₂ itself opens about two bridges, they change by −0.3 ± 0.2 and +0.8 ± 0.4.\nThickness added to the stack with no layer: +3.16 ± 0.02 Å. The melt was held 3.15 Å taller, by an assumed 43.4 Å³ for each added cation with its oxygen, so this thickness mostly repeats an input.\nGap of the whole slab: 4.25 ± 0.04 eV, against 5.09 in the blank. It is r²SCAN's mean of 2.84 eV, plus the 1.42 eV that HSE06 adds in 4 of the cells.\nIn r²SCAN the highest filled state lies 93% on O, with 36% in the two unmelted outer layers. In r²SCAN the lowest empty state lies 87% on Pa, 12% on O, with 1% in the two unmelted outer layers. A state's shares are as our DFT code divides it among the atoms, and another division would give other shares.\nEnergy to take in a cation from La₂O₃ (space group 164, relaxed in r²SCAN in VASP) and Pa₂O₅ (space group 15, relaxed in r²SCAN in VASP): −0.21 ± 0.03 eV. It includes what the fast quench leaves in the glass.\nr²SCAN's root mean square force on the melted atoms was 0.27 eV/Å before it relaxed them. The largest force left in a cell has a median of 0.11 eV/Å, and is at most 2.07.", "run_times": ["melt and quench of 2 cells with the learned potential PET-MAD, 64 runs (168 atoms): 1,933 to 6,230 s each on 4 vCPUs (AMD EPYC, Intel Xeon).", "r²SCAN relaxation in our DFT code, 128 runs (168 atoms): 371 to 2,107 s each on 16 vCPUs (AMD EPYC, Intel Xeon).", "HSE06 single point in our DFT code, 4 runs (168 atoms): 621 to 896 s each on 16 vCPUs (AMD EPYC, Intel Xeon)."]}